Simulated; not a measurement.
{"formula": "Ti6IrZn5", "space_group": "Cmmm", "property": "electric field gradients and quadrupole couplings", "method": {"name": "r²SCAN", "program": "dft", "known_error": "These runs use's own PAW data, which differ from the ground state's."}, "notes": ["The gradients are for atoms at rest. Vzz is the tensor's principal value of largest size. A coupling is the size of eQVzz/h, for the isotope's tabulated quadrupole moment Q (Stone, IAEA, INDC(NDS)-0833, 2021). A site's number counts its element's sites in the structure's order.", "Spin–orbit coupling is left out, which can move the gradients at and beside Ir. In our tests it moved some heavy elements' by next to nothing, and Bi's in Bi₂Se₃ by over half."], "caution": "Some of these results are doubtful; see the notes after them.", "structure": {"cell": {"a": 4.385, "b": 13.172, "c": 6.278}, "sites": [["Ti", "4k", 0, 0, 0.2508], ["Ti", "8n", 0, 0.3349, 0.248], ["Ir", "2b", 0.5, 0, 0], ["Zn", "2c", 0.5, 0, 0.5], ["Zn", "4i", 0, 0.1671, 0], ["Zn", "4j", 0, 0.1698, 0.5]], "relaxed_in": "r²SCAN", "starting_structure": "a calculated one from the Alexandria database"}, "values": {"sites": {"Ti1": {"Vzz_1e21_V_per_m2": -2.17, "asymmetry": 0.45, "isotope": "49Ti", "quadrupole_coupling_size_MHz": 12.9, "highest_NQR_line_MHz": 2.71}, "Ti2": {"Vzz_1e21_V_per_m2": -1.92, "asymmetry": 0.1, "isotope": "49Ti", "quadrupole_coupling_size_MHz": 11.5, "highest_NQR_line_MHz": 2.46}, "Ir": {"Vzz_1e21_V_per_m2": 5.12, "asymmetry": 0.87, "Vzz_axis": "along b", "isotope": "191Ir", "quadrupole_coupling_size_MHz": 101, "highest_NQR_line_MHz": 56.6}, "Zn1": {"Vzz_1e21_V_per_m2": 2.86, "asymmetry": 0.12, "isotope": "67Zn", "quadrupole_coupling_size_MHz": 8.44, "highest_NQR_line_MHz": 2.52}, "Zn2": {"Vzz_1e21_V_per_m2": -1.5, "asymmetry": 0.22, "isotope": "67Zn", "quadrupole_coupling_size_MHz": 4.42, "highest_NQR_line_MHz": 1.31}, "Zn3": {"Vzz_1e21_V_per_m2": 0.43, "asymmetry": 0.15, "isotope": "67Zn", "quadrupole_coupling_size_MHz": 1.27, "highest_NQR_line_MHz": 0.378}}}, "ground_state": {"method": "r²SCAN", "program": "dft", "energy_above_hull_meV_per_atom": 44, "magnetic_order": "none"}, "notes_on_the_results": {"notes": ["By Löwdin's projections in the DFT code, Ir's d orbitals hold 7.99 electrons, and dxy + dx²−y² − (dxz + dyz)/2 − dz² is +0.02, with z along the axis of Vzz. These counts move charge from anions to cations, so they compare only between sites with like neighbours, and to about 0.03 electron. A positive imbalance makes Vzz more positive, but uneven p orbitals, which aren't counted, often outweigh it.", "The gradient at Ir is less sure than the known error says.", "At Ti1, Ti2, Zn1, Zn2 and Zn3, a coarser mesh of k-points may change the gradient by up to a quarter, or by 0.04 × 10²¹ V/m² where it is small.", "Where the asymmetry is near 1, Vzz's sign and axis say little."]}, "run_times": {"this_property": ["r²SCAN single point with electric field gradients (12 atoms, 1,050 k-points): 81 s on 4 vCPUs (Intel Xeon).", "r²SCAN single point with electric field gradients on a coarser k-mesh as a check (12 atoms, 480 k-points): 34 s on 4 vCPUs (Intel Xeon).", "r²SCAN single point (12 atoms, 480 k-points): 42 s on 4 vCPUs (AMD EPYC).", "Together these used 10 vCPU-minutes."]}}